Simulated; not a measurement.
{"formula": "Ba3Sc4O9", "space_group": "R-3m", "property": "infrared spectrum", "method": {"name": "r²SCAN, from the harmonic vibrations at Γ and the Born charges", "program": "dft", "known_error": "In our tests of r²SCAN on 200 measured infrared and Raman lines of 41 crystals, half of the frequencies were within 1.6% and nine in ten within 7%, soft ones worst, but no intensity was compared with a measurement."}, "notes": ["By symmetry, the optical modes are 5A1g + 6Eg, seen in Raman spectra alone; 7A2u + 9Eu, seen in infrared spectra alone; and 2A1u + A2g, seen in neither.", "The lines are at their harmonic, transverse frequencies, and a negative one is imaginary. Stability away from Γ wasn't calculated. Only some are described one by one, mostly the strongest. Intensities are areas, averaged over directions and for a mole of the formula as it's written. A relative one has the largest as 100, and is null where symmetry forbids the line. Brackets give the direction of the field that is absorbed. Only the main shares of the kinetic energy are given. A line with no motion named may still stretch bonds.", "The remaining notes are on the crystal's structure and ground state.", "The gap in r²SCAN is typically 20 to 30% too narrow, by our tests."], "caution": "Some of these results are doubtful; see the notes after them.", "structure": {"cell": {"a": 5.789, "c": 23.818}, "sites": [["Ba", "3a", 0, 0, 0], ["Ba", "6c", 0, 0, 0.4211], ["Sc", "6c", 0, 0, 0.1578], ["Sc", "6c", 0, 0, 0.2821], ["O", "9e", 0.5, 0, 0], ["O", "18h", 0.1614, 0.8386, 0.7769]], "relaxed_in": "r²SCAN", "starting_structure": "a calculated one, made by putting other elements into a structure from the Materials Project or the Crystallography Open Database and relaxing it with the learned potential PET-OMat"}, "values": {"infrared_active_lines": 16, "strongest_line_cm-1": null, "as_calculated_for_the_unstable_structure": {"strongest_line_cm-1": 290, "its_intensity_km_per_mol": 3701, "total_intensity_km_per_mol": 16261, "highest_polar_longitudinal_frequency_cm-1": 728, "lines": [{"frequency_cm-1": -58, "symmetry": "A2g", "relative_intensity": null, "raman_active": false, "kinetic_energy": "O 100%"}, {"frequency_cm-1": 158, "symmetry": "Eu (⊥ c)", "relative_intensity": 17, "raman_active": false, "kinetic_energy": "O 84%"}, {"frequency_cm-1": 290, "symmetry": "A2u (∥ c)", "relative_intensity": 100, "raman_active": false, "kinetic_energy": "Sc 57%, O 43%", "motion": "stretches Sc–O"}, {"frequency_cm-1": 294, "symmetry": "Eu (⊥ c)", "relative_intensity": 38, "raman_active": false, "kinetic_energy": "O 71%, Sc 29%"}, {"frequency_cm-1": 325, "symmetry": "Eu (⊥ c)", "relative_intensity": 82, "raman_active": false, "kinetic_energy": "O 68%, Sc 31%"}, {"frequency_cm-1": 349, "symmetry": "A2u (∥ c)", "relative_intensity": 25, "raman_active": false, "kinetic_energy": "Sc 50%, O 49%"}, {"frequency_cm-1": 458, "symmetry": "Eu (⊥ c)", "relative_intensity": 87, "raman_active": false, "kinetic_energy": "O 91%", "motion": "stretches Sc–O"}, {"frequency_cm-1": 497, "symmetry": "Eu (⊥ c)", "relative_intensity": 17, "raman_active": false, "kinetic_energy": "O 96%", "motion": "stretches Sc–O"}, {"frequency_cm-1": 600, "symmetry": "A2u (∥ c)", "relative_intensity": 20, "raman_active": false, "kinetic_energy": "O 98%", "motion": "stretches Sc–O"}, {"frequency_cm-1": 728, "symmetry": "A2u (∥ c)", "relative_intensity": 0, "raman_active": false, "kinetic_energy": "O 93%", "motion": "stretches Sc–O"}], "all_absorbing_lines_cm-1": [62, 97, 114, 153, 158, 220, 290, 294, 325, 349, 367, 458, 491, 497, 600, 728], "their_relative_intensities": [6, 16, 7, 8, 17, 1, 100, 38, 82, 25, 13, 87, 1, 17, 20, 0]}}, "ground_state": {"method": "r²SCAN", "program": "dft", "energy_above_hull_meV_per_atom": 0, "magnetic_order": "none"}, "notes_on_the_results": {"notes": ["The second strongest line, at 458 cm⁻¹, is 87% as strong as the strongest, so a small error could make them change places. No line or strength counts as a value, since the structure is unstable.", "The Born charges, as means over directions and each element's atoms, are 2.74 for Ba, 3.81 for Sc and −2.61 for O.", "An imaginary frequency means that in r²SCAN the crystal would distort along that vibration. Moving the atoms along the vibration at 58i cm⁻¹ would lower the space group to R-3."]}, "run_times": {"this_property": ["r²SCAN DFPT Γ-point phonons, permittivity and Born charges with their ground state (16 atoms, 49 k-points, 64-point k-mesh for the field's response in a reduced basis): 3.6 min on 16 vCPUs (AMD EPYC)."]}}